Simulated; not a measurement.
{"formula": "Sc3Co2Si3", "space_group": "Cmcm", "property": "magnetic ground state among collinear orders", "method": {"name": "r²SCAN", "program": "dft", "known_error": "On metals of V to Ni other than oxides and halides in our tests, it told rightly whether a magnet has a net moment or is an antiferromagnet in 82 of 96, made strong magnets' net moments 14% too large on average, and gave moments to 13 of 22 that have no magnetic order."}, "notes": ["The moments are spins alone, and a site's is that within a sphere whose radius is about 0.4 of its atom's shortest bond.", "A label such as Sc1 counts that element's sites, in the structure's order.", "r²SCAN puts the magnetic metals Cr, Fe and Co too low in energy beside many of their compounds, so one that has been made can seem unstable, most of all where that element is among its competing phases.", "r²SCAN can give a metal moments that are too large, or that the real one lacks, and can choose the wrong order."], "caution": "Some of these results are doubtful; see the notes after them.", "structure": {"cell": {"a": 3.945, "b": 9.818, "c": 12.857}, "sites": [["Sc", "4c", 0, 0.1399, 0.25], ["Sc", "8f", 0, 0.419, 0.1121], ["Co", "8f", 0, 0.2874, 0.5843], ["Si", "4c", 0, 0.8346, 0.25], ["Si", "8f", 0, 0.1154, 0.0403]], "relaxed_in": "r²SCAN", "starting_structure": "a calculated one from the Materials Project"}, "values": {"magnetic_order": "antiferromagnetic", "kind_of_order_is_decided_in_this_method": false, "net_moment_μB_per_formula_unit": 0.0, "site_moments_μB": {"Sc1": [0.04, -0.04], "Co": [0.85, -0.85]}, "list_of_orders": [{"order": "the ground state's order (spins opposed in none of the Co–Co pairs at 3.02 Å, none at 4.26 Å and all at 4.70 Å)", "energy_meV_per_magnetic_atom": -3.3}, {"order": "parallel spins", "energy_meV_per_magnetic_atom": 0}, {"order": "spins opposed in none of the Co–Co pairs at 3.02 Å, all at 4.26 Å and all at 4.70 Å", "energy_meV_per_magnetic_atom": 5.5}, {"order": "spins opposed in none of the Co–Co pairs at 3.02 Å, all at 4.26 Å and none at 4.70 Å", "energy_meV_per_magnetic_atom": 6.5}, {"order": "spins opposed in all of the Co–Co pairs at 3.02 Å, none at 4.26 Å and all at 4.70 Å (0.5 μB on Co)", "energy_meV_per_magnetic_atom": 42}]}, "ground_state": {"method": "r²SCAN", "program": "dft", "energy_above_hull_meV_per_atom": 5}, "notes_on_the_results": {"notes": ["By their coarse meshes of k-points, the list's energies can be several meV off.", "The magnetic order is undecided, since the lowest states are too close to rank with confidence. One of them has a net moment of 1.4 μB per formula unit, and the values are for another. Spins are parallel out to 4.26 Å, and opposed in all of the Co–Co pairs at 4.70 Å and in all at 5.29 Å.", "This is the lowest state found from 15 collinear starts. The list's distances and energies, per Co, are from rougher runs with fewer k-points, on the structure relaxed from parallel spins. With the full k-points, and relaxed only where that promised a gain, this state lies 3.6 meV per Co below parallel spins. The list leaves out further states, from +12.5 up."]}}